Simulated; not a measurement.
{"formula": "SrC2O2N2", "space_group": "R3c", "property": "dielectric response", "method": {"name": "r²SCAN perturbation theory, at 0 K", "program": "dft", "known_error": "In our tests against measurements, in r²SCAN, electronic permittivities of main-group and closed-shell compounds were typically 4% too high (65 crystals), and static ones under 20 were 4% off (85, mostly measured at room temperature)."}, "notes": ["The indices and the reflectance, at normal incidence, hold well below the gap and above the vibrations, and the polarisability is by Clausius and Mossotti's relation. A single permittivity is a mean over directions, and the single index and the reflectance follow from the mean electronic permittivity. The principal indices are listed lowest first, and the birefringence is their spread.", "Tensors have x along a and y in the plane of a and b, and a Born tensor is that of the atom at its site's listed position, with a row for each direction of the field. An element's sites are numbered in the structure's order.", "The listed frequencies are harmonic, at Γ and transverse, with each degenerate set given once. Stability away from Γ wasn't calculated.", "The static permittivity is for a cell that keeps its shape, so it leaves out any part from a piezoelectric strain.", "The remaining notes are on the crystal's structure and ground state.", "The gap in r²SCAN is typically 20 to 30% too narrow, by our tests."], "caution": "Some of these results are doubtful; see the notes after them.", "structure": {"cell": {"a": 11.914, "c": 12.56}, "sites": [["Sr", "18b", 0.0049, 0.3573, 0], ["C", "18b", 0.1204, 0.022, 0.1416], ["C", "18b", 0.1263, 0.0423, 0.8811], ["O", "18b", 0.141, 0.4278, 0.8132], ["O", "18b", 0.1704, 0.4175, 0.5421], ["N", "18b", 0.023, 0.1247, 0.6405], ["N", "18b", 0.0442, 0.1306, 0.3827]], "relaxed_in": "r²SCAN", "starting_structure": "a measured one from the Crystallography Open Database"}, "values": {"static_permittivity": 8.87, "electronic_permittivity": 3.01, "ionic_permittivity": 5.87, "refractive_index": 1.73, "principal_refractive_indices": [1.53, 1.827, 1.827], "birefringence": 0.297, "reflectance_below_the_gap": 0.072, "electronic_polarisability_Å3_per_formula_unit": 8.21, "static_permittivity_tensor": [[8.91, 0, 0], [0, 8.91, 0], [0, 0, 8.79]], "electronic_permittivity_tensor": [[3.34, 0, 0], [0, 3.34, 0], [0, 0, 2.34]], "born_charges_e": [{"site": "Sr", "mean": 2.63, "tensor": [[2.83, -0.1, -0.13], [0.43, 2.83, -0.11], [-0.03, 0.02, 2.24]]}, {"site": "C1", "mean": 1.85, "tensor": [[3.14, 0.3, 0.09], [0.32, 1.98, 0.01], [0.02, 0.01, 0.44]]}, {"site": "C2", "mean": 1.83, "tensor": [[2.96, 0.49, -0.09], [0.37, 2.11, -0.04], [-0.04, -0.01, 0.42]]}, {"site": "O1", "mean": -1.7, "tensor": [[-1.31, -0.59, -0.06], [-0.71, -2.72, -0.01], [-0.06, -0.06, -1.07]]}, {"site": "O2", "mean": -1.67, "tensor": [[-1.27, -0.4, 0.13], [-0.36, -2.77, 0.03], [0.12, 0.03, -0.97]]}, {"site": "N1", "mean": -1.46, "tensor": [[-2.43, -0.23, 0.03], [-0.23, -1.44, -0.02], [0, 0.02, -0.52]]}, {"site": "N2", "mean": -1.48, "tensor": [[-2.48, -0.03, -0.05], [-0.15, -1.4, 0.04], [-0.04, -0.01, -0.54]]}], "infrared_active_frequencies_cm-1": [40, 65, 86, 100, 101, 117, 120, 125, 134, 144, 152, 165, 169, 177, 183, 199, 204, 221, 223, 237, 258, 260, 272, 295, 317, 456, 457, 476, 482, 614, 615, 622, 623, 715, 722, 741, 751, 792, 804, 807, 819, 828, 855, 999, 1009, 1146, 1147, 1148, 1149, 1256, 1260, 1409, 1428, 1432, 1456, 1484, 1506, 1511, 1515, 1537, 1571], "permittivity_that_each_adds": [0.8, 0.06, 1.85, 0.19, 0.0, 0.01, 0.0, 0.0, 0.12, 0.02, 0.04, 0.06, 0.86, 0.03, 0.14, 0.77, 0.0, 0.0, 0.1, 0.03, 0.07, 0.2, 0.03, 0.01, 0.01, 0.0, 0.0, 0.01, 0.0, 0.0, 0.0, 0.0, 0.01, 0.0, 0.0, 0.0, 0.0, 0.0, 0.0, 0.0, 0.0, 0.03, 0.0, 0.0, 0.0, 0.0, 0.0, 0.03, 0.0, 0.0, 0.0, 0.05, 0.01, 0.08, 0.05, 0.01, 0.09, 0.07, 0.0, 0.0, 0.0], "other_optical_frequencies_cm-1": [77, 114, 120, 147, 170, 183, 206, 279, 299, 715, 722, 744, 753, 843, 846, 1002, 1010, 1254, 1262, 1555, 1576], "highest_polar_longitudinal_frequency_cm-1": 1601}, "ground_state": {"method": "r²SCAN", "program": "dft", "energy_above_hull_meV_per_atom": 0, "magnetic_order": "none"}, "notes_on_the_results": {"notes": ["Of the 5.87 that the ions add to the mean permittivity, 1.85 comes from the vibration at 86 cm⁻¹ (kinetic energy 47% Sr, 21% N, 17% O and 15% C), 0.86 from that at 169 cm⁻¹ (41% Sr, 36% O, 12% N and 11% C) and 0.80 from that at 40 cm⁻¹ (49% Sr, 32% O and 11% N). The polar vibrations' mean frequency, weighted by what each adds and taken over inverse squares, is 83 cm⁻¹.", "The lowest optical vibration's kinetic energy is 49% Sr, 32% O and 11% N, and the highest one's 78% C and 22% O.", "The stiffness against its softest strain is too small, or too uncertain, to tell whether the structure is mechanically stable."]}, "run_times": {"this_property": ["r²SCAN DFPT Γ-point phonons, permittivity and Born charges with their ground state (42 atoms, 3×3×3 k-mesh, further k-points of its own for the field's response): 3.0 min on 16 vCPUs (AMD EPYC)."]}}